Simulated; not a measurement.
{"formula": "CaYON", "space_group": "P4/mmm", "property": "electronic permittivity and Born charges", "method": {"name": "HSE06 perturbation theory, with the ions held, on the structure from r²SCAN", "program": "dft", "known_error": "In our tests of HSE06 on 19 crystals without moments, the electronic permittivity was typically 2% from the measured one, and at worst 35% too low."}, "notes": ["The indices and the reflectance, at normal incidence, hold well below the gap and above the vibrations, and the polarisability is by Clausius and Mossotti's relation. A single permittivity is a mean over directions, and the single index and the reflectance follow from the mean electronic permittivity. The principal indices are listed lowest first, and the birefringence is their spread.", "Tensors have x along a and y in the plane of a and b, and a Born tensor is that of the atom at its site's listed position, with a row for each direction of the field.", "The structure's stability wasn't tested in HSE06.", "The remaining notes are on the crystal's structure and ground state.", "The gap in r²SCAN is typically 20 to 30% too narrow, by our tests."], "caution": "Some of these results are doubtful; see the notes after them.", "structure": {"cell": {"a": 3.424, "c": 4.867}, "sites": [["Ca", "1a", 0, 0, 0], ["Y", "1d", 0.5, 0.5, 0.5], ["O", "1c", 0.5, 0.5, 0], ["N", "1b", 0, 0, 0.5]], "relaxed_in": "r²SCAN", "starting_structure": "a calculated one from the Open Quantum Materials Database"}, "values": {"electronic_permittivity": 5.42, "refractive_index": 2.33, "principal_refractive_indices": [2.163, 2.406, 2.406], "birefringence": 0.243, "reflectance_below_the_gap": 0.159, "electronic_polarisability_Å3_per_formula_unit": 8.12, "electronic_permittivity_tensor": [[5.79, 0, 0], [0, 5.79, 0], [0, 0, 4.68]], "born_charges_e": [{"site": "Ca", "mean": 2.34, "tensor": [[2.25, 0, 0], [0, 2.25, 0], [0, 0, 2.53]]}, {"site": "Y", "mean": 3.97, "tensor": [[4.3, 0, 0], [0, 4.3, 0], [0, 0, 3.31]]}, {"site": "O", "mean": -2.56, "tensor": [[-2.26, 0, 0], [0, -2.26, 0], [0, 0, -3.16]]}, {"site": "N", "mean": -3.76, "tensor": [[-4.29, 0, 0], [0, -4.29, 0], [0, 0, -2.68]]}]}, "ground_state": {"method": "r²SCAN", "program": "dft", "energy_above_hull_meV_per_atom": 51, "magnetic_order": "none"}, "notes_on_the_results": {"notes": ["Where the gap without exact exchange is narrow or closed, as it is here, HSE06's electronic permittivity can be far off."]}, "run_times": {"this_property": ["HSE06 single point (4 atoms, 150 k-points): 6 s on 16 vCPUs (AMD EPYC).", "HSE06 DFPT permittivity and Born charges with their ground state (4 atoms, 150 k-points, 1,152-point k-mesh for the field's response in a reduced basis, 3,072-point k-mesh for the sum of the electric susceptibility, 48-point k-mesh for the exact exchange in that response): 2.4 min on 16 vCPUs (AMD EPYC).", "Together these used 40 vCPU-minutes."]}}